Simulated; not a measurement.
{"formula": "CePdSb", "space_group": "P6_3/mmc", "property": "band gap and magnetic moments under pressure", "method": {"name": "r²SCAN, from cells of slightly less and more volume with the shape and atoms relaxed, at 0 K", "program": "dft", "known_error": "In our tests of r²SCAN on nine mostly stiff crystals without moments, the gap's dE/d ln V was on average 1.0 eV from the measured one and its dE/dP 7 meV per GPa, though a soft crystal's error per GPa can be many times that, and those tests say nothing of a magnet's slopes."}, "notes": ["The remaining notes are on the crystal's structure and ground state.", "r²SCAN leaves the 4f electron of trivalent Ce at the Fermi level, which can make an insulator a metal. A partly filled 4f shell has several states in r²SCAN, and a calculation can end in one that is up to 0.1 eV per atom above the lowest.", "In our tests on intermetallic compounds and pnictides of trivalent Ce, HSE06 closed so narrow a gap in about half, and widened it in most others. So the gap in r²SCAN can be too wide as well as too narrow, and the crystal may be a metal.", "r²SCAN can choose the wrong magnetic order, or give one to a crystal that really has none."], "caution": "Some of these results are doubtful; see the notes after them.", "structure": {"cell": {"a": 4.608, "c": 8.114}, "sites": [["Ce", "2a", 0, 0, 0], ["Pd", "2c", "1/3", "2/3", 0.25], ["Sb", "2d", "1/3", "2/3", 0.75]], "relaxed_in": "r²SCAN", "starting_structure": "a calculated one from the Materials Project"}, "values": {"gap_slope_with_pressure_meV_per_GPa": -19.2, "gap_slope_with_log_volume_eV": 1.49, "least_direct_gap_slope_with_log_volume_eV": 1.52, "log_moment_slope_with_log_volume": 0.17, "hydrostatic_bulk_modulus_GPa": 77.6}, "ground_state": {"method": "r²SCAN", "program": "dft", "energy_above_hull_meV_per_atom": 0, "band_gap_eV": 0.07, "band_gap_with_spin_orbit_eV": 0.0, "magnetic_order": "antiferromagnetic", "kind_of_order_is_decided_in_this_method": false}, "notes_on_the_results": {"notes": ["With 1% less and more volume (steps of 0.01 in ln V), and the shape and atoms relaxed, in the same magnetic order, the pressure changes by +0.79 and −0.76 GPa, which is a bulk modulus of 77.6 GPa. Each 1% of volume changes a by 0.20% and c by 0.61%.", "The r²SCAN gap changes by −15 meV when squeezed and by +15 meV when stretched, so dE/d ln V is 1.49 eV and dE/dP is −19.2 meV per GPa.", "The least direct gap changes by −15 meV when squeezed and by +15 meV when stretched, so its dE/d ln V is 1.52 eV and its dE/dP is −19.6 meV per GPa.", "The integral of the spin density's size, which is 0.39 μB per atom, changes by −0.16% when squeezed and by +0.18% when stretched, so d ln m/d ln V is 0.17.", "Its elastic constants didn't settle whether the structure is mechanically stable, and these results are for it with its symmetry kept.", "Spin–orbit coupling closes the gap in r²SCAN, so these values, which leave it out, may be far off.", "The remaining notes are on the crystal's structure and ground state.", "The magnetic order is undecided, since the lowest states are too close to rank with confidence."]}, "run_times": {"this_property": ["r²SCAN relaxation in a fixed cell, 6 runs (12 atoms, 300 k-points, spin-polarised): from 96 s (1 step) to 3.5 min (4 steps) on 16 vCPUs (AMD EPYC), summing to 15 min.", "r²SCAN single point with band energies, 3 runs (12 atoms, 300 k-points, bands at 158 k-points, spin-polarised): 1.8 to 2.4 min each on 16 vCPUs (AMD EPYC), summing to 6.5 min.", "Together these used 5.6 vCPU-hours."]}}